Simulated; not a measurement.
{"material": "amorphous Y₃₈Zn₃₆Si₂₆ oxide", "nominal_atomic_percent": {"O": 59.18, "Si": 10.61, "Y": 15.51, "Zn": 14.69}, "how_its_cells_were_made": "The learned potential PET-MAD-S 1.6 cooled 6 melts of about 102 atoms (starting temperature 3500 to 4200 K) at 78 to 92 K/ps, with its pressure corrected to DFT's, to 45% of their starting temperature, and then to 300 K in a few ps. VASP, in r²SCAN+rVV10 without spin, then relaxed each glass's atoms and volume at 0 K. Springs kept the hot anions from pairing. So fast a quench leaves more disorder than a real glass has, and the composition may really crystallise or unmix.", "cell": "Number 2 of 6. One cell's values scatter about the glass's.", "atoms_in_the_cell": {"O": 61, "Si": 11, "Y": 16, "Zn": 15}, "structure": {"method": "A learned potential's quench, last relaxed in r²SCAN+rVV10 by our DFT code.", "cubic_cell_side_angstrom": 10.97, "positions_angstrom": {"O": [[6.65, 8.26, 6.43], [2.34, 7.54, 4.91], [0.32, 3.36, 7.88], [2.8, 3.71, 9.37], [9.03, 1.74, 4.19], [3.13, 4.56, 1.28], [5.37, 1.23, 9.28], [2.18, 5.1, 5.48], [7.33, 10.68, 7.86], [8.72, 6.07, 10.01], [9.97, 4.16, 5.24], [3.37, 9.11, 10.13], [10.41, 10.22, 8.51], [4.47, 6.65, 6.21], [8.57, 3.66, 8.69], [7.85, 8.45, 0.67], [3.47, 0.55, 4.8], [1.55, 2.0, 1.25], [5.85, 9.48, 2.26], [0.46, 0.07, 6.0], [4.95, 6.49, 1.1], [1.69, 2.45, 4.98], [6.02, 6.64, 9.4], [9.6, 2.84, 1.72], [9.2, 1.7, 7.31], [7.73, 5.55, 5.87], [9.91, 5.91, 7.15], [4.64, 5.38, 3.68], [4.69, 0.45, 0.66], [8.41, 8.34, 8.17], [4.5, 8.87, 7.72], [2.98, 6.28, 10.25], [7.1, 3.7, 3.72], [4.54, 8.99, 5.01], [6.84, 1.16, 3.14], [3.06, 1.51, 7.19], [0.73, 4.56, 3.01], [5.5, 3.69, 10.85], [0.01, 8.57, 6.45], [7.72, 5.23, 1.4], [4.13, 3.07, 5.31], [0.41, 7.37, 9.51], [7.44, 0.82, 0.04], [0.34, 9.03, 3.56], [7.04, 7.44, 3.06], [0.01, 4.78, 10.85], [2.58, 7.06, 1.94], [8.55, 9.71, 2.81], [6.04, 4.22, 7.7], [10.23, 7.18, 1.81], [10.16, 2.07, 9.89], [1.95, 9.69, 7.63], [4.33, 2.53, 2.44], [10.12, 10.58, 0.59], [9.7, 6.66, 4.47], [6.17, 9.8, 10.08], [2.21, 0.87, 9.84], [8.62, 9.86, 5.76], [3.19, 9.71, 2.71], [6.78, 2.16, 5.72], [2.27, 6.61, 7.6]], "Si": [[0.39, 9.97, 7.24], [5.92, 0.35, 10.56], [9.33, 5.59, 5.66], [3.09, 1.88, 5.62], [5.03, 8.26, 6.34], [3.35, 6.12, 0.86], [7.32, 8.81, 2.2], [2.77, 6.48, 6.08], [7.42, 2.2, 4.25], [7.74, 9.36, 7.03], [9.87, 2.65, 8.41]], "Y": [[5.79, 4.49, 5.45], [2.11, 9.76, 4.72], [5.73, 4.36, 1.96], [7.71, 5.88, 8.11], [4.78, 0.41, 2.99], [1.23, 5.25, 9.11], [6.98, 2.06, 7.84], [2.89, 3.87, 3.52], [3.49, 2.4, 0.29], [0.84, 6.76, 3.32], [8.59, 9.96, 9.85], [4.69, 4.85, 9.29], [8.91, 3.99, 10.93], [8.72, 0.84, 1.92], [4.63, 7.68, 3.15], [3.64, 10.79, 8.54]], "Zn": [[10.27, 7.65, 7.98], [0.53, 0.9, 10.9], [7.1, 6.7, 0.13], [3.27, 9.62, 0.9], [2.14, 8.13, 8.97], [1.87, 2.24, 8.53], [0.68, 3.65, 1.26], [10.32, 9.16, 1.89], [8.61, 6.35, 2.71], [0.76, 3.79, 5.96], [5.11, 8.28, 9.58], [10.29, 6.73, 10.96], [9.6, 0.67, 5.74], [10.08, 3.43, 3.48], [9.82, 8.72, 4.8]]}}, "density": {"method": "The volume that VASP's r²SCAN+rVV10 gave after the learned potential's quench.", "known_error": "It was 4% from the measured density (root mean square) in 45 oxide glasses and dense films.", "g_per_cm3": 4.64}, "thermal_conductivity": {"method": "Calculated by the harmonic theory of Allen and Feldman, in r²SCAN+rVV10 without spin, by our plane-wave PAW DFT code. That relaxed the cell's atoms again at its volume, to 0.003 eV/Å, and found its force constants by perturbation theory, at 500 eV and Γ. They were interpolated to 4×4×4 wavevectors, with the long-ranged forces of the Born charges. A mode's diffusivity sums its couplings to the others by the heat flux, and we gave that sum's delta function a Gaussian's standard deviation of 1.1 meV, which is four spacings of the lower half of the modes. The modes have Bose–Einstein statistics, and the structure is frozen at every temperature. Anharmonicity, the long free paths of sound waves, any electrons' heat and a film's interfaces are left out.", "known_error": "It usually reads low, and it failed its check on films. For about 55 bulk oxide glasses at room temperature, it gave a median 0.8 of the measured value, and 0.65 to 1.1 for eight in ten. About a quarter of those were measured as diffusivities, which we multiplied by our own heat capacities. For 19 oxide and nitride films the median was 0.8 too, but that range was 0.5 to 1.6, and it predicted the changes between one laboratory's films no better than assuming none. In–Zn and In–Ga–Zn oxides read 0.45 to 0.75, and no oxide of Hf or Zr could be checked. Other temperatures are nearly unchecked, and the cold values can be much lower still, as Si₃N₄'s was at 100 K.", "at_300_k_w_per_m_k": 0.775, "along_x_y_and_z_at_300_k_w_per_m_k": [0.756, 0.741, 0.828], "by_temperature_w_per_m_k": {"100 K": 0.441, "150 K": 0.581, "200 K": 0.671, "250 K": 0.732, "300 K": 0.775, "400 K": 0.829, "500 K": 0.86, "600 K": 0.88}}, "dielectric_response": {"method": "Perturbation theory in r²SCAN+rVV10 by our DFT code, on a shifted 2×2×2 mesh, with the ions' part from the harmonic modes at Γ. One soft mode can dominate that part in a cell.", "known_error": "These weren't themselves checked against measurements. In 356 oxide cells both constants were a median 2% above those of a method in VASP, whose static constant erred by about 25% against measured oxides. That one was 1.6 to 1.8 times too high for five of nine films with much La or Zr, and only 0.4 to 0.6 of the four highest measured constants, those of Nb₂O₅, SrTa₂O₆, LaLuO₃ and a bismuth borate.", "electronic_dielectric_constant": 3.43, "static_dielectric_constant": 12.3, "mean_born_charges_e": {"O": -2.04, "Si": 3.14, "Y": 3.7, "Zn": 2.05}}, "run_times": ["r²SCAN+rVV10 relaxation, perturbation theory with a field and Allen–Feldman sums in our DFT code (103 atoms): 641 s on 16 vCPUs (AMD EPYC)."]}